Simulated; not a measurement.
{"formula": "CaLa4Mg2", "space_group": "R-3m", "property": "plasma frequency and Fermi velocity", "method": {"name": "r²SCAN", "program": "The DFT code and BoltzTraP2 26.3.1", "known_error": "In our tests on 28 metals, its plasma frequencies missed the measured ones by 13% in the median and were mostly too high, most of all in the magnets Fe and FeSn, at 1.7 and 2.6 times the measured."}, "notes": ["BoltzTraP2 interpolated the bands from 663 irreducible k-points. The sums over the Fermi surface are at 300 K, without spin–orbit coupling. The plasma frequency is Drude's, unscreened. All electrons are taken to have one mean free path λ, which isn't calculated. Correlations that make electrons heavier are left out."], "values": {"plasma_frequency_eV": 2.73, "rms_fermi_velocity_1e5_m_per_s": 2.99, "resistivity_times_mean_free_path_1e-16_ohm_m2": 20.7, "lowest_plasma_frequency_eV": 2.63, "highest_plasma_frequency_eV": 2.92, "resistivity_times_mean_free_path_along_best_axis_1e-16_ohm_m2": 18.7, "resistivity_times_mean_free_path_along_worst_axis_1e-16_ohm_m2": 21.9}, "structure": {"cell": {"a": 5.715, "c": 25.801}, "sites": [["Ca", "3a", 0, 0, 0], ["La", "6c", 0, 0, 0.1589], ["La", "6c", 0, 0, 0.4264], ["Mg", "6c", 0, 0, 0.2897]], "relaxed_in": "r²SCAN", "starting_structure": "a calculated one from the Alexandria database"}, "ground_state": {"method": "r²SCAN", "program": "dft", "energy_above_hull_meV_per_atom": 46, "magnetic_order": "none"}, "notes_on_the_results": {"notes": ["The plasma frequency is 2.63 eV in the ab plane and 2.92 along c, with a root mean square of 2.73. On their own k-mesh, these sums have 1.11 states per eV and atom at the Fermi level.", "The resistivity times λ is 21.9 × 10⁻¹⁶ Ω m² in the ab plane and 18.7 along c, with a harmonic mean of 20.7."]}, "run_times": {"this_property": ["r²SCAN single point with band energies, 2 runs (7 atoms, 196 k-points): 18 s (bands at 40 k-points) and 19 s (bands at 98 k-points) on 4 vCPUs.", "r²SCAN single point with band energies, 5 runs (7 atoms, 196 k-points): from 9 s (bands at 264 k-points) to 14 s (bands at 663 k-points) on 16 vCPUs (AMD EPYC), summing to 57 s.", "BoltzTraP2, band interpolation and Boltzmann transport, 4 runs (7 atoms): from 3 s (5 bands, 40 irreducible k-points) to 5 s (6 bands, 663 irreducible k-points) on 4 vCPUs (AMD EPYC), summing to 14 s.", "Together these used 19 vCPU-minutes."]}}